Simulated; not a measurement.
{"formula": "Cs3ThF7", "space_group": "Cm", "property": "band gap", "method": {"name": "HSE06, without phonons or spin–orbit coupling, but for the values that name the coupling", "program": "dft"}, "notes": ["The change that spin–orbit coupling makes to the gap is from HSE06 made self-consistent with it."], "structure": {"cell": {"a": 9.493, "b": 9.069, "c": 7.765, "beta": 124.23}, "sites": [["Cs", "2a", 0, 0, 0], ["Cs", "4b", 0.0022, 0.2627, 0.5067], ["Th", "2a", 0.4566, 0, 0.9739], ["F", "2a", 0.1615, 0, 0.7665], ["F", "2a", 0.3694, 0, 0.1963], ["F", "2a", 0.6287, 0, 0.8538], ["F", "4b", 0.1292, 0.3252, 0.213], ["F", "4b", 0.3748, 0.2107, 0.7756]], "relaxed_in": "r²SCAN", "starting_structure": "a calculated one from the Alexandria database"}, "values": {"band_gap_eV": 7.83, "gap_type": "direct", "valence_top_at": "Γ", "conduction_bottom_at": "Γ", "least_direct_gap_eV": 7.83, "band_gap_with_spin_orbit_eV": 7.61, "least_direct_gap_with_spin_orbit_eV": 7.61}, "ground_state": {"method": "r²SCAN", "program": "dft", "energy_above_hull_meV_per_atom": 17, "band_gap_eV": 6.65, "band_gap_with_spin_orbit_eV": 6.46, "magnetic_order": "none"}, "notes_on_the_results": {"on_the_method": {"known_error": "In our tests on 19 halides to which it gave over 6 eV, HSE06 was 2 eV narrower than the measured gap on average."}}, "run_times": {"this_property": ["HSE06 single point with band energies, 2 runs (11 atoms): 13 s (18 k-points, bands at 1 k-point) and 16 s (3×3×3 k-mesh, bands at 6 k-points) on 16 vCPUs (Intel Xeon).", "HSE06+SOC single point with band energies (11 atoms, 18 k-points, bands at 1 k-point): 70 s on 16 vCPUs (Intel Xeon).", "Together these used 26 vCPU-minutes."]}}